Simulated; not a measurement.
{"formula": "Ti3NbMn", "space_group": "C2/m", "property": "electric field gradients and quadrupole couplings", "method": {"name": "r²SCAN", "program": "dft", "known_error": "In our tests on 74 crystals, none a known magnet or with a U, 83 quadrupole couplings lay typically 10% from the measured ones, but small ones can be far off, and in four salts with nearly degenerate d orbitals Fe's Mössbauer splittings were mostly 1.6 to 3 times too large."}, "notes": ["The gradients are for atoms at rest. Vzz is the tensor's principal value of largest size. A coupling is the size of eQVzz/h, for the isotope's tabulated quadrupole moment Q (Stone, IAEA, INDC(NDS)-0833, 2021). A site's number counts its element's sites in the structure's order.", "The gradients are those of the magnetic state, whose order, uneven filling of the orbitals or slight distortion can give a site a gradient or an asymmetry that the structure's symmetry forbids. Where it makes a site's atoms differ, the largest is given. An NQR line leaves out the hyperfine field of that order, which would split it.", "The remaining notes are on the crystal's structure and ground state.", "r²SCAN can give a metal moments that are too large, or that the real one lacks, and can choose the wrong order."], "caution": "Some of these results are doubtful; see the notes after them.", "values": {"sites": {"Ti1": {"Vzz_1e21_V_per_m2": 1.54, "asymmetry": 0.18, "isotope": "49Ti", "quadrupole_coupling_size_MHz": 9.2, "highest_NQR_line_MHz": 1.97}, "Ti2": {"Vzz_1e21_V_per_m2": -3.67, "asymmetry": 0.89, "isotope": "49Ti", "quadrupole_coupling_size_MHz": 21.9, "highest_NQR_line_MHz": 4.3}, "Nb": {"Vzz_1e21_V_per_m2": 7.29, "asymmetry": 0.28, "Vzz_axis": "along a", "isotope": "93Nb", "quadrupole_coupling_size_MHz": 56.4, "highest_NQR_line_MHz": 9.35}, "Mn1": {"Vzz_1e21_V_per_m2": -4.51, "asymmetry": 0.6, "isotope": "55Mn", "quadrupole_coupling_size_MHz": 35.9, "highest_NQR_line_MHz": 10.2}, "Mn2": {"Vzz_1e21_V_per_m2": -3.46, "asymmetry": 0.28, "isotope": "55Mn", "quadrupole_coupling_size_MHz": 27.6, "highest_NQR_line_MHz": 8.15}}}, "structure": {"cell": {"a": 12.55, "b": 5.382, "c": 5.054, "beta": 107.11}, "sites": [["Ti", "4i", 0.2021, 0, 0.4326], ["Ti", "8j", 0.1402, 0.2532, 0.8776], ["Nb", "4i", 0.4324, 0, 0.6869], ["Mn", "2a", 0, 0, 0], ["Mn", "2c", 0, 0, 0.5]], "relaxed_in": "r²SCAN", "starting_structure": "a calculated one from the Alexandria database"}, "ground_state": {"method": "r²SCAN", "program": "dft", "energy_above_hull_meV_per_atom": 81, "magnetic_order": "antiferromagnetic"}, "notes_on_the_results": {"notes": ["By Löwdin's projections, Nb's d orbitals hold 4.49 electrons, and dxy + dx²−y² − (dxz + dyz)/2 − dz² is −0.14, with z along the axis of Vzz. These counts move charge from anions to cations, so they compare only between sites with like neighbours, and to about 0.03 electron. A positive imbalance makes Vzz more positive, but uneven p orbitals, which aren't counted, often outweigh it.", "At Ti1, Ti2, Mn1 and Mn2, a coarser mesh of k-points may change the gradient by up to a quarter, or by 0.04 × 10²¹ V/m² where it is small.", "Where the asymmetry is near 1, Vzz's sign and axis say little."]}, "run_times": {"this_property": ["r²SCAN single point with electric field gradients, 2 runs (20 atoms, spin-polarised): 58 s (288 k-points) and 4.1 min (576 k-points) on 16 vCPUs.", "r²SCAN single point (20 atoms, 288 k-points, spin-polarised): 2.2 min on 16 vCPUs (Intel Xeon).", "Together these used 1.9 vCPU-hours."]}}